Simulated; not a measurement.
{"formula": "BaFeSi4O10", "space_group": "P4/ncc", "property": "relaxed structure and ground state", "method": {"name": "LDA", "program": "dft", "in_general": "The crystal is relaxed with density functional theory in a plane-wave PAW code, using LDA, the local density approximation, with spin. DFT starts from a learned potential's guess (PET-MAD or PET-OMat) where that lies near the starting structure, and from the starting structure too where the guess goes far. A few collinear magnetic orders are tried wherever a moment survives, and the relaxation keeps the starting symmetry unless such an order lowers it. All this is at 0 K, for perfectly ordered crystals, without zero-point energy, spin–orbit coupling, a Hubbard U or long-range dispersion forces.", "caveats": ["Its PAW files were made for PBE, and in tests two programs' LDA formation energies typically differed by 0.01 eV per atom, and by 0.02 in oxides."]}, "caution": "Some of these results are doubtful; see the notes after them.", "values": {"volume_Å3_per_atom": 13.82, "density_g_per_cm3": 3.5, "formation_energy_eV_per_atom": -2.889, "band_gap_eV": 0.74, "least_direct_gap_eV": 0.77, "magnetic_order": "ferromagnetic", "net_spin_moment_μB_per_formula_unit": 4.0, "largest_atomic_spin_moment_μB": 3.25}, "structure": {"origin_choice": 2, "cell": {"a": 7.439, "c": 15.982}, "sites": [["Ba", "4b", 0.75, 0.25, 0], ["Fe", "4c", 0.25, 0.25, 0.0882], ["Si", "16g", 0.0145, 0.0659, 0.3468], ["O", "8f", 0.5304, 0.4696, 0.25], ["O", "16g", 0.0001, 0.2189, 0.8653], ["O", "16g", 0.0245, 0.1203, 0.0887]], "relaxed_in": "LDA", "starting_structure": "a measured one from the Crystallography Open Database", "before_relaxation": {"space_group": "P4/ncc", "origin_choice": 2, "cell": {"a": 7.516, "c": 16.077}, "sites": [["Ba", "4b", 0.75, 0.25, 0], ["Fe", "4c", 0.25, 0.25, 0.092], ["Si", "16g", 0.0191, 0.0646, 0.3452], ["O", "8f", 0.5258, 0.4742, 0.25], ["O", "16g", 0.0025, 0.2223, 0.8623], ["O", "16g", 0.0254, 0.1085, 0.09]]}}, "measured": ["Measured at an unlisted temperature: a = 7.516 Å and c = 16.077 Å (Hazen and Burnham, American Mineralogist 59, 1166, 1974; COD 9000418). The relaxed volume is 2.6% smaller. In the measured cell, the relaxed fractional coordinates put every atom within 0.10 Å of its measured place."], "notes_on_the_results": {"notes": ["Relaxed BaFeSi₄O₁₀: space group P4/ncc, 64 atoms in the primitive cell, 13.82 Å³ per atom, 3.50 g/cm³", "Neighbours: Ba has 8 O (4 at 2.67 and 4 at 2.85 Å) [4 more O at 3.52 Å]. Fe has 4 O at 1.94 Å [FeO₄ square]. Si has 4 O at 1.59 to 1.63 Å [SiO₄ tetrahedron, angles 105 to 115°]. O1 has 2 Si at 1.60 Å (176° apart). O2 has 2 Si at 1.62 and 1.63 Å (150° apart) and 1 Ba at 2.85 Å. O3 has 1 Si at 1.59 Å, 1 Fe at 1.94 Å (Si–O–Fe 133°) and 1 Ba at 2.67 Å. The shortest Si–Si distance is 3.14 Å, Fe–Si 3.24 Å, Ba–Si 3.43 Å and Ba–Fe 3.98 Å.", "Formation energy: −2.889 eV per atom, from bcc Ba (space group Im-3m), hcp Fe (space group P6_3/mmc; LDA puts this form 160 meV per atom lower than bcc Fe), Si (space group Fd-3m) and O₂ molecules.", "Magnetism: undecided, since the lowest states are too close to rank with confidence. One has opposed spins and no net moment, and the results here are for another, which is ferromagnetic, with a net moment of 4.00 μB per formula unit (μ₀M = 0.211 T). The moments within atomic spheres, whose radii are about 0.4 of each atom's shortest bond and so grow with it, are Fe 3.25, O3 0.07 μB.", "No state is clearly lower than this one, of those found from nine collinear starts. On the structure relaxed from parallel spins, rougher runs with fewer k-points give the states these energies in meV per Fe, by the share of Fe–Fe pairs that are opposed: half at 5.97 Å, half at 7.38 Å and all at 7.44 Å, −0.5; half at 5.97 Å, half at 7.38 Å and half at 7.44 Å, −0.3; none at 5.97 Å, all at 7.38 Å and none at 7.44 Å, −0.2; parallel, 0; all at 5.97 Å, all at 7.38 Å and none at 7.44 Å, +0.1. With the full k-points, and relaxed only where that promised a gain, the best other state lies 0.5 meV per Fe lower. That is within these runs' error, and here parallel spins are shown. The list leaves out further states, from 0.0 up.", "Band gap (LDA): 0.74 eV, indirect, from Γ to M. Both edges belong to the minority spin. The least direct gap within one spin is 0.77 eV, at M."]}, "run_times": {"this_calculation": ["The learned potential PET-OMat, first guess at the structure, which DFT may not use (64 atoms): 10 s on 4 vCPUs (AMD EPYC).", "LDA single point, 14 runs: from 15 s (64 atoms, 16 k-points, spin-polarised, light settings) to 71 s (128 atoms, 32 k-points, spin-polarised) on 16 vCPUs (AMD EPYC), summing to 6.7 min.", "LDA single point (64 atoms, 16 k-points, light settings): 16 s on 4 vCPUs (AMD EPYC).", "LDA relaxation, 3 runs (64 atoms): from 18 s (75 k-points, 2 steps) to 36 s (32 k-points, 7 steps) on 16 vCPUs (AMD EPYC), summing to 87 s.", "LDA single point with band energies, 2 runs (64 atoms, 64 k-points, spin-polarised): 30 s (bands at 6 k-points) and 47 s (bands at 24 k-points) on 16 vCPUs (AMD EPYC).", "Together these used 2.5 vCPU-hours."]}}